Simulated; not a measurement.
{"what": "The least recoil energy that knocks O off a surface, as in sputtering and in the ion step of plasma atomic layer etching", "surface": "Si₀.₅Ge₀.₅(100)-(2×1), with one H on each dimer atom, then modified (added O: 1 in the cell, or 0.8 per nm²)", "kick": "It's given to the O atom, along the outward normal.", "series": "Other records change the material, its ending, the modifier, its coverage, the kicked atoms or the angle.", "method": "Born–Oppenheimer molecular dynamics in plane-wave PAW DFT, with r²SCAN in VASP, a cutoff of 400 eV and no dipole correction. It has a shifted 2×2 mesh, Gaussian smearing of 0.08 eV, whose free energy it follows, and the PAW files Ge, H, O and Si.", "search": "The kicked atoms are given one common velocity, and the rest start still, at 0 K. Velocity Verlet moves them on VASP's forces, with no thermostat and a time step that keeps each move under about 0.1 Å. As bonds stretch, the electrons are solved again from spin-polarised starts, and a lower state is taken. A trial near the threshold then goes back to about where that state became the lower. The energy that it still gains is added to the outward motion of the kicked atoms and their ligands. A trial ends once the leading atom has turned back, or has come clear, with whatever it carries, by 2.5 Å more than the covalent radii's sum and at least 4 Å, or by 0.8 Å less once it's over the whole slab and pulled by under 0.2 eV/Å. One that does neither in 1.6 ps or 700 steps, or that nears the slab's next image, counts as not leaving. One that is clear counts as leaving if it has energy to spare. That is its kinetic energy along the normal, less the binding that remains and the numerical drift of the total energy, of which a hot molecule, or one with atoms that weren't kicked, is charged only its rise's share. The binding comes from the slab and the fragment calculated apart, each neutral and as it stands. Kicks are tried until one that takes it off and one that doesn't lie within 6%. That assumes that a stronger kick never does less, which can fail where the atom runs into others or can take them with it. Where that seemed likely, a weaker kick was tried too.", "limits": "This is one site and one direction, and counts only the first flight. What leaves is taken to be neutral, and the electrons stay in their lowest state that was found. Their total spin is free to change, which a real flight may be too quick for, and would then cost more. There are no vibrations, which would spread the threshold, and no spin–orbit coupling, which would lower it for a heavy open-shell atom. It isn't the ion energy at which sputtering begins, since an ion passes on only part of its energy, and that has to be turned outwards.", "check_against_measurements": "Three thresholds in r²SCAN were checked against electron-beam damage. A threshold's largest part is the energy to free an atom, which was checked by 24 elements' cohesive energies, without zero-point or spin–orbit terms. In r²SCAN those are a mean of 0.36 eV (6%) off, and the differences between elements 0.51 eV (25%), of which 94% have the right sign. The three thresholds meet the marks that were set beforehand, and those differences miss theirs, of 20%. Neither check has a surface of this sort, so it's unchecked.", "slab": "Ge₂₈H₂₄OSi₂₈, over 122 Å². The slab was cut from the bulk crystal, with 7 atomic layers and an H-capped back. The lowest 2 layers and their H are held. Of the surface before its modification: The alloy is one random arrangement, with each layer half Ge and every dimer Si–Ge, whereas Ge gathers at a real face. The modified layer is the lowest, in r²SCAN+rVV10 in our DFT code, of those that learned potentials proposed after 4,057 trial structures. A plasma leaves a layer that is less ordered, and often thicker. Its lattice is r²SCAN+rVV10's, from our DFT code. Its free atoms were relaxed in r²SCAN in VASP, to a largest force of 0.04 eV/Å.", "threshold_in_r²SCAN": {"eV": 12.3, "between_eV": [11.96, 12.62], "found": "as the middle of those two kicks, to within 2.7%", "the_O_leaves_just_above_it_as": "OH"}, "the_kicked_atoms": {"about": "In r²SCAN, before the kick. Bonds are judged by distance, up to 1.25 times the covalent radii's sum, but none is counted between a compound's cations, and only one for an H on a non-metal. Bader's charges scatter by about 0.1 e between like atoms, and divide a bond between the host's own atoms unreliably.", "kicked_mass_Da": 16.0, "depth_of_the_O_under_the_highest_atom_Å": 1.62, "bonds_to_the_rest_Å": {"O–Si": [1.65, 1.65]}, "Bader_charges_e": {"the_kicked_O": -1.64, "mean_of_the_atoms_that_hold_it": {"Si": 1.35}}, "the_slab's_gap_on_these_k_points_eV": 1.78}, "frozen_removal_energy": {"about": "The energy to take the kicked atoms far away with every atom frozen, theirs and the slab's, as single points on the r²SCAN structure. The slab and the free atoms are each neutral, and each the lowest that a few starting spins led to. The other methods start from r²SCAN's electronic states, and only rVV10 has long-range dispersion. Nothing relaxes, so it's more than a desorption energy.", "eV": {"r²SCAN": 7.55, "r²SCAN+rVV10": 7.61, "PBEsol": 7.92, "RPBE": 7.02, "HSE06": 7.36}, "the_methods": "agree that it costs energy", "spread_eV": 0.91, "spread_%_of_r²SCAN's": 12.0, "moments_in_r²SCAN_μB": {"free O": 2, "the slab that is left": 0.0}}, "trials_in_r²SCAN": [{"kick_eV": 10.87, "outcome": "the O turned back", "after_fs": 133, "steps_calculated": 215, "highest_rise_Å": 3.05, "gained_by_changes_of_spin_state_eV": 0.04, "drift_of_the_total_energy_%_of_the_kick": 0.8}, {"kick_eV": 11.96, "outcome": "the O turned back", "after_fs": 100, "steps_calculated": 161, "highest_rise_Å": 3.68, "gained_by_changes_of_spin_state_eV": 0.04, "drift_of_the_total_energy_%_of_the_kick": 1.2}, {"kick_eV": 12.62, "outcome": "OH leaves", "after_fs": 78, "steps_calculated": 112, "highest_rise_Å": 4.57, "kinetic_energy_along_the_normal_eV": 0.73, "binding_that_remains_eV": 0.11, "spare_eV": 0.61, "gained_by_changes_of_spin_state_eV": 0.01, "drift_of_the_total_energy_%_of_the_kick": 0.1}, {"kick_eV": 12.75, "outcome": "O leaves", "after_fs": 79, "steps_calculated": 100, "highest_rise_Å": 4.86, "kinetic_energy_along_the_normal_eV": 0.97, "binding_that_remains_eV": 0.08, "spare_eV": 0.89, "gained_by_changes_of_spin_state_eV": 0.01, "drift_of_the_total_energy_%_of_the_kick": 0.0}, {"kick_eV": 13.59, "outcome": "O leaves", "after_fs": 61, "steps_calculated": 84, "highest_rise_Å": 4.85, "kinetic_energy_along_the_normal_eV": 2.98, "binding_that_remains_eV": 0.08, "spare_eV": 2.81, "gained_by_changes_of_spin_state_eV": 0.03, "drift_of_the_total_energy_%_of_the_kick": 0.6}], "the_slowest_flight_that_left": {"about": "In r²SCAN, after the kick of 12.62 eV. The rise, the kinetic energy and the pull are along the normal, for the centre of mass of the kicked atoms with any ligands that hung on them, less any that have broken away. Their moment is that within the PAW spheres, which hold only part of it.", "columns": ["fs", "rise_Å", "kinetic_energy_eV", "the_cell's_potential_energy_eV", "pull_back_eV_per_Å", "moment_μB"], "rows": [[4.45, 0.54, 11.25, 1.36, 4.02, 0.0], [9.31, 1.07, 8.73, 3.54, 5.12, 0.0], [13.93, 1.51, 6.62, 5.16, 4.03, 0.5], [20.04, 2.02, 4.89, 6.64, 2.97, 0.71], [27.38, 2.54, 3.49, 7.72, 2.22, 1.01], [35.4, 3.01, 2.45, 8.07, 2.05, 1.12], [45.64, 3.52, 1.65, 8.45, 0.92, 1.26], [57.38, 4.0, 1.19, 9.1, 1.42, 1.12], [75.13, 4.51, 0.36, 7.46, -2.55, 0.7]], "hardest_pull_eV_per_Å": 5.12, "at_a_rise_of_Å": 1.07, "as_OH_comes_clear": {"angle_from_the_normal_deg": 41, "kinetic_energy_of_its_sideways_motion_eV": 0.54, "kinetic_energy_of_its_rotation_and_vibration_eV": 2.06, "kinetic_energy_of_the_slab_eV": 0.71, "largest_move_of_an_atom_of_the_slab_Å": 1.19}}, "least_energy_of_a_particle_that_could_give_the_kick": {"about": "By the kinematics of one elastic head-on collision, from the r²SCAN threshold. They hold only for one direct hit from behind the atom, as by an electron that has crossed a thin foil, and aren't thresholds for a plasma's ions.", "an_ion_eV": {"He": 19.2, "Ne": 12.5, "Ar": 15.0, "Kr": 22.8, "Xe": 31.7}, "an_electron_keV": 82.9}, "tests_of_the_method": {"The frozen removal energy in r²SCAN on a Γ-centred 3×3 mesh": {"eV": 7.55, "difference_eV": 0.0, "difference_%": -0.1}}, "structure": {"about": "In Å, with atoms counted from 0.", "cell": [[11.067, 0.0, 0.0], [0.0, 11.067, 0.0], [0.0, 0.0, 24.8]], "symbols": ["Si", "Si", "Ge", "Si", "Ge", "Si", "Ge", "Ge", "Ge", "Si", "Ge", "Si", "Si", "Si", "Ge", "Ge", "H", "H", "H", "H", "H", "H", "H", "H", "H", "H", "H", "H", "H", "H", "H", "H", "Si", "Ge", "Ge", "Si", "Ge", "Si", "Si", "Ge", "Si", "Ge", "Si", "Ge", "Si", "Ge", "Ge", "Si", "Ge", "Si", "Si", "Ge", "Si", "Ge", "Ge", "Si", "Ge", "Si", "Si", "Ge", "Ge", "Ge", "Si", "Si", "Si", "Ge", "Si", "Ge", "Si", "Ge", "Si", "Ge", "H", "H", "H", "H", "H", "H", "H", "H", "O"], "positions": [[8.3, 5.533, 2.959], [0.0, 8.3, 2.959], [8.3, 0.0, 2.959], [0.0, 2.767, 2.959], [2.767, 5.533, 2.959], [5.533, 8.3, 2.959], [2.767, 0.0, 2.959], [5.533, 2.767, 2.959], [9.683, 4.15, 4.343], [1.383, 6.917, 4.343], [9.683, 9.683, 4.343], [1.383, 1.383, 4.343], [4.15, 4.15, 4.343], [6.917, 6.917, 4.343], [4.15, 9.683, 4.343], [6.917, 1.383, 4.343], [7.483, 4.721, 2.046], [9.133, 6.326, 2.044], [0.831, 9.102, 2.049], [10.237, 7.505, 2.044], [7.467, 10.225, 2.018], [9.121, 0.841, 2.006], [10.257, 1.954, 2.036], [0.807, 3.582, 2.037], [3.584, 6.371, 2.0], [1.93, 4.685, 2.029], [6.342, 9.119, 2.042], [4.724, 7.488, 2.036], [1.928, 10.234, 2.017], [3.598, 0.842, 2.015], [6.372, 3.599, 2.017], [4.704, 1.916, 2.021], [0.053, 5.52, 5.712], [2.744, 8.281, 5.744], [11.068, 0.045, 5.762], [2.719, 2.813, 5.673], [5.53, 5.536, 5.717], [8.264, 8.296, 5.681], [5.546, 11.047, 5.7], [8.344, 2.729, 5.785], [1.36, 4.125, 7.143], [4.147, 6.915, 7.219], [1.402, 9.715, 7.072], [4.123, 1.385, 6.972], [6.947, 4.164, 7.038], [9.682, 6.926, 7.013], [6.893, 9.654, 7.137], [9.721, 1.385, 7.24], [2.703, 5.509, 8.637], [5.544, 8.292, 8.619], [2.799, 11.051, 8.357], [5.538, 2.789, 8.344], [8.289, 5.528, 8.34], [11.049, 8.385, 8.423], [8.298, 11.049, 8.606], [0.046, 2.747, 8.593], [4.229, 4.087, 9.93], [6.939, 6.768, 9.801], [4.13, 9.773, 9.823], [6.834, 1.452, 9.907], [9.646, 4.236, 9.851], [1.278, 7.028, 9.973], [9.584, 9.533, 9.936], [1.535, 1.311, 9.814], [6.052, 5.05, 11.105], [8.689, 7.681, 11.115], [5.033, 0.455, 11.099], [7.784, 3.321, 11.152], [10.504, 6.053, 11.15], [2.379, 8.866, 11.177], [0.858, 10.777, 11.382], [3.321, 2.194, 11.135], [5.715, 5.491, 12.487], [8.258, 8.103, 12.534], [5.395, 0.044, 12.484], [8.188, 2.957, 12.597], [10.828, 5.648, 12.546], [2.906, 8.419, 12.56], [2.865, 2.532, 12.57], [0.957, 11.306, 12.767], [-0.712, 10.347, 11.149]], "held_atoms": [0, 1, 2, 3, 4, 5, 6, 7, 8, 9, 10, 11, 12, 13, 14, 15, 16, 17, 18, 19, 20, 21, 22, 23, 24, 25, 26, 27, 28, 29, 30, 31], "kicked_atoms": [80], "direction_of_the_kick": [0, 0, 1], "moves_of_over_0.2_Å_by_the_end_of_the_trial_at_12.62_eV": {"Si 62": [0.4, 0.24, 0.35], "Si 63": [-0.2, -0.15, 0.27], "Si 70": [-0.63, -0.57, 0.83], "H 79": [0.4, -1.95, 3.04], "O 80": [1.39, 0.15, 4.57]}}, "run_times": ["r²SCAN relaxation in VASP (81 atoms): 281 s on 32 vCPUs (AMD EPYC).", "single point in VASP (r²SCAN), 7 runs (79 to 81 atoms): 82 to 671 s each on 32 vCPUs (AMD EPYC, Intel Xeon).", "single points of a free atom or molecule in VASP, in several spin states (r²SCAN), 2 runs (1 to 2 atoms): 37 to 39 s each on 16 vCPUs (AMD EPYC, Intel Xeon).", "a leg of a r²SCAN trajectory in VASP, 21 runs (81 atoms): 1,226 to 5,261 s each on 32 vCPUs (AMD EPYC, Intel Xeon).", "single points in VASP (r²SCAN, r²SCAN+rVV10, PBEsol, RPBE), 2 runs (80 to 81 atoms): 139 to 154 s each on 32 vCPUs (AMD EPYC).", "single points of a free atom or molecule in VASP, in several spin states (r²SCAN, r²SCAN+rVV10, PBEsol, RPBE) (1 atoms): 45 s on 16 vCPUs (AMD EPYC).", "r²SCAN single point in VASP, with Bader's charges by critic2 (81 atoms): 81 s on 32 vCPUs (AMD EPYC).", "single points in VASP (r²SCAN, HSE06), 2 runs (80 to 81 atoms): 599 to 789 s each on 32 vCPUs (AMD EPYC).", "single points of a free atom or molecule in VASP, in several spin states (r²SCAN, HSE06) (1 atoms): 55 s on 16 vCPUs (AMD EPYC)."]}